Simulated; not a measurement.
{"reaction": "SiH3(NSi2H6) → SiH2 + disilazane", "what": "Reductive elimination of H–NSi2H6 from trisilylamine (TSA), in the gas", "ligands": {"NSi2H6": "disilylamido"}, "about": "Each species is calculated as one uncharged molecule in vacuum, in its lowest form found, whatever its form in a real solid, liquid or vapour. Molecules are chosen to fill series, and some have never been made.", "series": ["Reductive elimination of H–X from SiH3X, in the gas"], "method": {"program": "The DFT code, in Gaussian basis sets, with all electrons and scalar relativity (X2C).", "structures": "Shapes, conformers and spins were searched with the learned potential OrbMol-v2. The lowest few of each spin were then relaxed in PBE0-D3(BJ), which also gave the harmonic vibrations. That used x2c-TZVPPall on C and H, and the energies' basis on other atoms.", "energies": "Single points on those structures, each with a search for lower electronic states, in x2c-TZVPPall (quadruple zeta from K on) with added diffuse functions, and with no counterpoise correction. Open shells are unrestricted, and so is a singlet where that lowers it. Each species has the spin that is lowest in ωB97M-V, which is the main method. ωB97M(2) is a double hybrid.", "CCSD(T)": "On restricted Hartree–Fock orbitals, in x2c-TZVPPall, plus MP2's change on going to x2c-QZVPPall with added diffuse functions. Hf to Hg instead have cc-pwCVTZ-PP and cc-pwCVQZ-PP, with core potentials. The valence is correlated, with any shells just under it, and the rest is frozen. It isn't extrapolated to a complete basis.", "thermal_terms": "An ideal gas at 1 bar, of rigid rotors with PBE0-D3(BJ)'s unscaled harmonic vibrations. The entropy of modes under about 100 cm⁻¹ is damped by Grimme's formula. Only one conformer counts, so entropies and free energies of floppy molecules are rough. All the methods share these terms, and the spin–orbit shift.", "charges_and_bond_orders": "Intrinsic charges and spin populations come from the DFT code's own form of intrinsic atomic orbitals, and bond orders are Wiberg–Mayer indices in similar orbitals.", "spin_orbit_coupling": "Only degenerate radicals' first-order lowering is counted, from their PBE0 orbitals, or for a free atom from the DFT code's built-in PBE atom."}, "check_against_measurements": "This reaction counts as unchecked, as the check had too few cases like it. On 16 measured enthalpies of reductive elimination (of H2, CH4, SiH4 or a halogen, mostly from groups 13 and 14), ωB97M-V is off by a mean of 11 kJ/mol (3.7%), and passes the marks that were set beforehand.", "check_of_the_search": "Of 139 random reactions that were searched again, with 2.5 times the effort and other random starts, 0 of 263 species and 2 of 32 saddles came out over 4 kJ/mol lower. The largest fall in a barrier was 41 kJ/mol (13%). The reaction enthalpies moved by a mean of 0.1 kJ/mol (0.04%). That leaves out 1 whose repeat hadn't ended.", "products_less_reactants": {"enthalpy_at_298_K_kJ_per_mol": {"ωB97M-V": 279.7, "PBE0-D3(BJ)": 292.1, "r²SCAN-D4": 301.3, "ωB97M(2)": 285.5, "CCSD(T)": 283.8}, "agreement": "The 5 values agree on its sign. They span 22 kJ/mol, or 8% of ωB97M-V's.", "its_parts_kJ_per_mol": {"ωB97M-V electronic energy": 286.3, "spin–orbit shift": 0.0, "PBE0-D3(BJ) zero-point energy": -11.2, "heating to 298 K": 4.6}, "PBE0-D3(BJ)_entropy_at_298_K_J_per_mol_K": 162, "ωB97M-V_Gibbs_energy_at_1_bar_kJ_per_mol": {"298 K": 232, "500 K": 199, "700 K": 167}, "D3(BJ)_dispersion's_part_of_PBE0's_value_kJ_per_mol": 11.1}, "barrier": {"path": "One step, in the reactant's spin, in which a hydrogen moves from the centre to the ligand, which leaves. No other mechanism was searched, and one may be faster.", "search": "It's the lowest found in 16 tries with the learned potential OrbMol-v2, refined in PBE0-D3(BJ). Only the potential's own saddle, which lies close by, was followed downhill to both sides.", "check_against_measurements": "This reaction counts as unchecked, as the check had too few cases like it. A check on 9 measured activation energies (of β-hydride elimination from alkyls of B, Al and Ga, and of the decay of SiH4, Si2H6 and GeH4) missed its marks, as only 5 gave a saddle in PBE0. With ωB97M-V added for such saddles, 9 of the same cases give one, and ωB97M-V is off by a mean of 10 kJ/mol (6.3%), and most on Si2H6, whose saddle lies under its products. Its changes between like molecules are 83% off, and too few are clear for a verdict.", "from_the_separate_reactants_to_the_saddle_without_tunnelling": {"enthalpy_at_298_K_kJ_per_mol": {"ωB97M-V": 296.6, "PBE0-D3(BJ)": 281.0, "r²SCAN-D4": 277.8, "ωB97M(2)": 300.1, "CCSD(T)": 297.5}, "agreement": "The 5 values agree on its sign. They span 22 kJ/mol, or 8% of ωB97M-V's.", "its_parts_kJ_per_mol": {"ωB97M-V electronic energy": 306.5, "spin–orbit shift": 0.0, "PBE0-D3(BJ) zero-point energy": -9.0, "heating to 298 K": -0.8}, "PBE0-D3(BJ)_entropy_at_298_K_J_per_mol_K": 2, "ωB97M-V_Gibbs_energy_at_1_bar_kJ_per_mol": {"298 K": 296, "500 K": 294, "700 K": 293}, "D3(BJ)_dispersion's_part_of_PBE0's_value_kJ_per_mol": -0.8}, "saddle_in_PBE0-D3(BJ)": {"imaginary_wavenumber_cm⁻¹": 1524, "breaking": [{"bond": "Si–H", "length_Å": 1.606, "order": 0.59}, {"bond": "Si–N", "length_Å": 1.953, "order": 0.76}], "forming": [{"bond": "N–H", "length_Å": 1.346, "order": 0.35}], "moving_hydrogen's_intrinsic_charge_e": 0.18, "centre's_intrinsic_charge_e": 0.29, "atoms_Å": "Si 0.000 0.000 0.000; H 1.362 -0.230 -0.578; H -0.806 0.612 -1.104; H -0.227 0.382 1.543; Si -0.822 2.851 0.958; N 0.321 1.546 1.149; Si 1.981 1.761 1.641; H -2.179 2.248 0.968; H -0.680 3.810 2.081; H -0.598 3.539 -0.338; H 2.476 0.438 2.100; H 2.799 2.220 0.490; H 2.053 2.746 2.749"}}, "rates": {"method": "Transition-state theory for this one path, with no tunnelling or recrossing. It's capped where the step or its reverse would outrun the collisions of hard spheres 5 Å across. It's the forward rate alone, in the high-pressure limit, so a small molecule at a reactor's pressure can be far slower, and a surface far faster. The rates aren't checked against measurements, and an error of 10 kJ/mol changes one 8-fold at 300 °C. The methods share their entropies, whose error can be tenfold too, and isn't in the spread.", "200 °C": {"log10_of_the_rate_per_s": {"ωB97M-V": -19.5, "PBE0-D3(BJ)": -17.8, "r²SCAN-D4": -17.5, "ωB97M(2)": -19.9, "CCSD(T)": -19.6}, "spread_across_methods_in_powers_of_ten": 2.5, "in_ωB97M-V": {"set_by": "the saddle", "ΔH_kJ_per_mol": 296, "log10_of_the_prefactor_of_exp(−ΔH/RT)_per_s": 13.2}}, "300 °C": {"log10_of_the_rate_per_s": {"ωB97M-V": -13.7, "PBE0-D3(BJ)": -12.3, "r²SCAN-D4": -12.0, "ωB97M(2)": -14.0, "CCSD(T)": -13.8}, "spread_across_methods_in_powers_of_ten": 2.0, "in_ωB97M-V": {"set_by": "the saddle", "ΔH_kJ_per_mol": 296, "log10_of_the_prefactor_of_exp(−ΔH/RT)_per_s": 13.3}}, "400 °C": {"log10_of_the_rate_per_s": {"ωB97M-V": -9.6, "PBE0-D3(BJ)": -8.4, "r²SCAN-D4": -8.1, "ωB97M(2)": -9.8, "CCSD(T)": -9.6}, "spread_across_methods_in_powers_of_ten": 1.7, "in_ωB97M-V": {"set_by": "the saddle", "ΔH_kJ_per_mol": 296, "log10_of_the_prefactor_of_exp(−ΔH/RT)_per_s": 13.4}}}, "species": [{"species": "SiH3(NSi2H6)", "name": "trisilylamine (TSA)", "formula": "H9NSi3", "spin": "singlet", "starts_relaxed": {"by the learned potential": 16, "by DFT, until clearly higher": 1}, "in_PBE0-D3(BJ)": {"bonds_to_the_centre": [{"ligand": "H", "count": 3, "distances_Å": {"Si–H": 1.487}, "bond_order": 0.94, "relaxed_force_constant_N_per_m": 280, "ligand's_intrinsic_charge_e": -0.13}, {"ligand": "NSi2H6", "count": 1, "distances_Å": {"Si–N": 1.735}, "bond_order": 0.85, "relaxed_force_constant_N_per_m": 389, "ligand's_intrinsic_charge_e": -0.38}], "angles_degrees": {"H–Si–H": [108, 109], "H–Si–N": [107, 111]}, "centre's_charge_e": {"intrinsic": 0.79, "Bader": 2.83}, "dipole_moment_D": 0.0, "highest_filled_level_eV": -7.68, "orbital_gap_eV": 7.14, "zero_point_energy_kJ_per_mol": 214.9, "entropy_at_298_K_J_per_mol_K": 361, "strongest_harmonic_infrared_bands_[cm⁻¹,km/mol]": [[938, 1090], [964, 394], [1016, 285], [2213, 455], [2220, 453]], "atoms_Å": "Si 0.000 0.000 0.000; H 1.149 -0.921 0.203; H -0.486 -0.125 -1.398; H -1.106 -0.387 0.913; Si -0.524 2.951 0.202; N 0.563 1.606 0.334; Si 2.214 1.868 0.798; H -1.846 2.410 -0.209; H -0.668 3.662 1.499; H -0.057 3.929 -0.814; H 3.154 1.410 -0.258; H 2.386 3.330 1.008; H 2.544 1.150 2.056"}}, {"species": "SiH2", "name": "silylene", "formula": "H2Si", "spin": "singlet", "spins_tried": ["singlet", "triplet"], "starts_relaxed": {"by the learned potential": 14, "by DFT, until clearly higher": 6}, "in_PBE0-D3(BJ)": {"bonds_to_the_centre": [{"ligand": "H", "count": 2, "distances_Å": {"Si–H": 1.525}, "bond_order": 0.98, "relaxed_force_constant_N_per_m": 239, "ligand's_intrinsic_charge_e": -0.12}], "angles_degrees": {"H–Si–H": [91]}, "centre's_charge_e": {"intrinsic": 0.23, "Bader": 1.36}, "dipole_moment_D": 0.16, "highest_filled_level_eV": -6.89, "orbital_gap_eV": 3.77, "zero_point_energy_kJ_per_mol": 30.5, "entropy_at_298_K_J_per_mol_K": 208, "strongest_harmonic_infrared_bands_[cm⁻¹,km/mol]": [[1009, 74], [2042, 479]], "atoms_Å": "Si 0.000 0.000 0.000; H -1.239 -0.856 0.246; H 0.580 -1.053 -0.939"}}, {"species": "disilazane", "name": "disilazane", "formula": "H7NSi2", "smiles": "[SiH3]N[SiH3]", "spin": "singlet"}], "run_times": ["search over shapes, conformers and spins, with the learned potential OrbMol-v2, 3 runs (3 to 13 atoms): 11 to 17 s each on 4 vCPUs (AMD EPYC).", "PBE0-D3(BJ) relaxations and vibrations, in the DFT code, 3 runs (3 to 13 atoms): 18 to 36 s each on 4 vCPUs (AMD EPYC, Intel Xeon).", "single points in four functionals, with PBE0's charges and bond orders, in the DFT code, 4 runs (3 to 13 atoms): 11 to 49 s each on 4 vCPUs (AMD EPYC).", "CCSD(T) in a triple-zeta basis, and MP2 in a quadruple-zeta one, in the DFT code, 2 runs (13 atoms): 15 to 24 s each on 16 vCPUs (AMD EPYC).", "CCSD(T) in a triple-zeta basis, and MP2 in a quadruple-zeta one, in the DFT code (3 atoms): 5 s on 4 vCPUs (AMD EPYC).", "CCSD(T) in a triple-zeta basis, and MP2 in a quadruple-zeta one, in the DFT code (10 atoms): 10 s on 8 vCPUs (AMD EPYC).", "search for the saddle point, with the learned potential OrbMol-v2 (13 atoms): 86 s on 4 vCPUs (AMD EPYC).", "PBE0-D3(BJ) saddle search and vibrations, in the DFT code (13 atoms): 54 s on 4 vCPUs (AMD EPYC)."]}